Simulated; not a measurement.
{"formula": "MgO", "space_group": "Fm-3m", "property": "point defect", "of": {"defect": "Fe on Mg's site"}, "method": {"name": "r²SCAN supercell at one k-point, searched from several starting structures in PBEsol, corrected for its size, and set against HSE06's band edges", "program": "VASP 6.6.1, with our DFT code for the band edges and the permittivity, and pydefect 0.10.1 for the correction", "known_error": "Twenty-nine levels of Ti to Cu, nearly all in tetrahedral semiconductors, were 0.2 eV from measured ones on average, but both in gaps of over 3.5 eV were 0.8 too high; formation energies were 0.5 eV off for Schottky and Frenkel pairs, nearly all in halides, and a like calculation of neutral oxygen vacancies was 0.8 eV off. This method failed a later check on 3d metals on a host atom's site, though it would have passed without the cases in Ge. It missed 8 of 35 measured levels, and we allowed at most a fifth. With each missed one put at a band edge, it was off by 19% of the gap on average, and a guess of mid-gap by 23%. That leaves out 10 more, which it hadn't been run for. Of the 19 in hosts other than Ge it missed 1, and was off by 10%, against that guess's 24%."}, "notes": ["An electron that might trap itself beside it wasn't sought. Only the nearest neighbours are listed, so longer bonds may be left out.", "The remaining notes are on the crystal's structure and ground state.", "The gap in r²SCAN is typically 20 to 30% too narrow, by our tests."], "caution": "Some of these results are doubtful; see the notes after them.", "structure": {"cell": {"a": 4.204}, "sites": [["Mg", "4a", 0, 0, 0], ["O", "4b", 0.5, 0.5, 0.5]], "relaxed_in": "r²SCAN", "starting_structure": "a measured one from the Crystallography Open Database"}, "values": {"stable_charges": null, "transition_levels": null, "formation_energy_with_fermi_level_at_valence_band_top_eV": null, "formation_energy_with_fermi_level_in_mid_gap_eV": null}, "ground_state": {"method": "r²SCAN", "program": "our DFT code", "energy_above_hull_meV_per_atom": 0, "magnetic_order": "none"}, "notes_on_the_results": {"notes": ["Charges from +4 to −4 were calculated, in a supercell of 78 atoms whose images lie 9.9 Å apart. There, at one mean-value k-point, away from Γ, VASP relaxed 44 defect structures with PBEsol, and then, with r²SCAN, the best at each charge that the defect held. A relaxation stops, often at its first step in the second functional, once it is predicted to gain under 4 meV more in the first or 8 meV in the second, and that gain is counted. One that runs out of steps may have up to 50 meV left. The size correction (after Kumagai and Oba) uses a static permittivity of 9.8.", "The band edges are HSE06's, by our DFT code, 6.5 eV apart. Aligned by the mean electrostatic potential, HSE06's valence-band top lies 0.84 eV below r²SCAN's, and its conduction-band bottom 0.04 eV above r²SCAN's, whose gap is 5.66 eV with the supercell's settings. Unless it is said below, a deep level stays put while those edges move, so its depth changes by that edge's shift.", "The defect's levels aren't settled, since at a charge of −4 a run didn't finish or didn't settle.", "The study goes on without counting those runs of the defect, so none of the numbers below is settled. That leaves no calculated state at a charge of −4, though one there may be stable. It may lie far lower, so any formation energy below may be far too high, and any charge beyond those that were calculated is a guess. As the Fermi level rises through the gap, the defect's charge goes from +3 to +2, then +1, then 0, then −1. (+3/+2) lies 0.38 eV above the valence-band top and 6.16 eV below the conduction-band bottom. (+2/+1) lies 0.67 eV above the valence-band top and 5.87 eV below the conduction-band bottom. (+1/0) lies 3.24 eV above the valence-band top and 3.30 eV below the conduction-band bottom. (0/−1) lies 5.99 eV above the valence-band top and 0.55 eV below the conduction-band bottom.", "At a charge of 0, with four unpaired electrons and 92% of the atoms' spin on one Fe, it has 6 O at 2.11 to 2.16 Å, where Mg had 6 O at 2.10 Å. At a charge of −1, with three unpaired electrons and 94% of the atoms' spin on one Fe, it has 6 O at 2.21 to 2.27 Å, where Mg had 6 O at 2.10 Å. At a charge of +1, with five unpaired electrons and 85% of the atoms' spin on one Fe, it has 6 O at 2.06 Å, where Mg had 6 O at 2.10 Å. At a charge of +2, with four unpaired electrons and 88% of the atoms' spin on one Fe, it has 6 O at 1.89 to 2.10 Å, where Mg had 6 O at 2.10 Å. At a charge of +3, with three unpaired electrons and 90% of the atoms' spin on one Fe, it has 6 O at 1.90 Å, where Mg had 6 O at 2.10 Å.", "Formation energy, not settled: 0.66 eV with the Fermi level in mid-gap (−3.64 eV at the valence-band top and 0.10 eV at the conduction-band bottom), under the conditions of growth that favour the defect most, with chemical potentials, counted from the elements at 0 K, of 0.00 eV for Fe and −3.08 eV for Mg, in equilibrium with elemental Fe and solid MgFe₂O₄ from the Materials Project. Where the energy is below zero, the defect would form until it had moved the Fermi level.", "At a charge of +1 the defect can capture an electron from the conduction-band bottom, which frees 3.30 eV. Its luminescence isn't settled, since its levels aren't, so these numbers are only for information. The atoms then move, by 1.0 amu^½ Å in mass-weighted distance, and give 1.13 eV to phonons, so the emission peaks at 2.16 eV. Of that relaxation, 0.52 eV is the correction for the cell's size, mostly for the ions' polarisation beyond it. The motion and its forces are only those within the cell. By the forces that set off that motion, the phonons' mean energy is 76 meV, and so the Huang–Rhys factor is 15. That makes the band 0.69 eV wide at half its height in the cold, and 0.73 eV at 300 K. The two states' parabolas cross 1.0 eV up, which is the classical barrier to capture without light. Any error in HSE06's gap passes into these energies.", "At a charge of −2 and −4 at least one starting structure didn't settle, or rearranged the whole cell, and is left out. Where Fe has a partly filled d or f shell, its levels are less sure, since r²SCAN misplaces such a shell. The spin isn't settled, since with two unpaired electrons the charge of +2 lies only about 0.02 eV higher than with four.", "No functional gave this defect settled charges or levels, so there are none to compare. The defect wasn't calculated in DD-RSH-CAM.", "Across a series of dopants on Mg's site in this crystal, r²SCAN and HSE06 mostly agree on the trend of the levels that both give as values. Among 6 dopants, 26 pairs of those levels have the same charges and lie at least 5% of the gap apart in some functional, and both put 25 of these pairs in the same order. That leaves out any level that one of them doesn't settle, on which they may agree less. On whether a dopant can turn positive, negative, both or neither anywhere in the gap, they agree for 7 of the 9 whose stable charges both give. DD-RSH-CAM has too few of those levels to be compared.", "The remaining notes are on the crystal's structure and ground state.", "Learned potentials relaxed some other structures of this formula and put them higher, and DFT didn't calculate them, so one may still be lower."]}, "run_times": {"this_property": ["Our DFT code, r²SCAN single point (2 atoms, 8×8×8 k-mesh): 4 s on 4 vCPUs (Intel Xeon).", "Our DFT code, HSE06 single point (2 atoms, 7×7×7 k-mesh): 2 s on 16 vCPUs (Intel Xeon).", "Our DFT code, r²SCAN single point with band energies (2 atoms, 10×10×10 k-mesh, bands at 4 k-points): 6 s on 4 vCPUs (Intel Xeon).", "Our DFT code, r²SCAN DFPT Γ-point phonons, permittivity and Born charges with their ground state (2 atoms, 8×8×8 k-mesh, further k-points of its own for the field's response): 7 s on 4 vCPUs (Intel Xeon).", "pydefect, finite-size charge corrections, 50 runs: 1 to 3 s each on 4 vCPUs, summing to 1.8 min.", "Its runs, timed or not, include those on the perfect crystal, and any on an element, but not those behind its hull of competing phases."]}}